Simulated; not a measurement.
{"conductor": "Cu (fcc)", "boundary": "Σ77 (645)[11-2] symmetric tilt boundary", "disorientation_deg": 55.1, "series": ["The resistance of grain boundaries in Cu (fcc): symmetric tilt about [11-2]", "The resistance of the Σ77 (645)[11-2] symmetric tilt boundary in cubic conductors"], "method": "Landauer transmission at zero bias between two semi-infinite perfect crystals, from plane-wave PAW DFT in our DFT code, in r²SCAN, PBEsol and LAK (the meta-GGA of Lebeda, Aschebrock and Kümmel), all on one structure. The junction's potential comes from a slab of 236 atoms, with about 15 Å or more of each crystal, k-points that span 38 Å or more, a Gaussian smearing of 0.1 eV and no search for lower electronic states. Each crystal's potential comes from a bulk run of its own. The plane waves fade out smoothly around 450 eV in r²SCAN, 360 eV in PBEsol and 570 eV in LAK. The conductance per area, G, is averaged over the electrons' energies at 300 K, with the atoms at rest, and is summed over 759 inequivalent k-points in r²SCAN, which the program refined. With G₁ and G₂ the perfect crystals' ballistic conductances, the specific resistance is 1/G − (1/G₁ + 1/G₂)/2, a formula that takes the arriving electrons' directions to be randomised. 1 fΩ m² is 10⁻¹⁵ Ω m². In r²SCAN, PBEsol and LAK we left out the program's second self-consistent run, at 300 K and on refined k-points.", "structure_found_by": "The clean boundary is flat, ordered and at 0 K. 589 trials on interatomic potentials, ranked by the learned potential PET-MAD, proposed its forms. r²SCAN relaxed the best in a periodic bicrystal, whose boundaries are about 12 Å apart, and this is the lowest that ended soundly, or the simplest that ties with it. It was then set between two perfect crystals at r²SCAN's lattice, which were held at the offset of that bicrystal's grains, and r²SCAN relaxed the 18 Å between them again, in a slab with about 7 Å or more of each.", "tests": "On 15 ordered grain boundaries in 11 conductors, 25 Å of each crystal in the slab changed the resistance by at most 0.5%. Relaxing a region about 10 Å thicker around each of those boundaries changed its resistance by at most 2%. As a second code, SIESTA with TBtrans repeated 200 of our smaller ordered boundaries in PBEsol, on the same structures and by the same formula. Of those, 95 had a guest, and 183 were drawn at random. It gave no result on 2 more. Our DFT code's whole resistance differed from SIESTA's by a median 1.3%, and by at most 20%.", "lab_check": "This method missed its lab check. As a share of what measured polycrystals show for each boundary crossed, which is itself uncertain by up to twofold, the median resistance of clean coincidence boundaries was about 90% in Al, 20% in Cu and 20% in Ni. Against less certain measurements it was about 50% in Au and 80% in Mo. Aluminium's coherent twin resisted 9 times as much as in its one measurement, in each of two programs. Earlier studies by this method missed too, as real boundaries in bulk metals resisted more than the calculated ones.", "results": {"r²SCAN": {"specific_resistance_fOhm_m2": 0.197, "conductance_per_fOhm_m2": 0.9164, "perfect_crystal's_ballistic_conductance_per_fOhm_m2": 1.12, "percent_of_channels_reflected": 18.0, "program's_estimate_of_the_k_sum's_error_in_the_conductance_percent": 0.3}, "PBEsol": {"specific_resistance_fOhm_m2": 0.196, "conductance_per_fOhm_m2": 0.9173, "perfect_crystal's_ballistic_conductance_per_fOhm_m2": 1.12, "percent_of_channels_reflected": 17.9, "program's_estimate_of_the_k_sum's_error_in_the_conductance_percent": 0.3}, "LAK": {"specific_resistance_fOhm_m2": 0.202, "conductance_per_fOhm_m2": 0.9112, "perfect_crystal's_ballistic_conductance_per_fOhm_m2": 1.12, "percent_of_channels_reflected": 18.5, "program's_estimate_of_the_k_sum's_error_in_the_conductance_percent": 0.4}}, "range_across_methods_as_percent_of_their_mean": 3.5, "resistivity_that_one_such_boundary_across_a_line_every_10_nm_would_add_uOhm_cm": {"r²SCAN": 1.97, "PBEsol": 1.96, "LAK": 2.02}, "the_boundary": {"about": "In r²SCAN, for the clean boundary in the periodic bicrystal. A bond joins atoms within 3.05 Å. An atom is disturbed if its neighbours lie, as a root mean square, over a tenth of the shortest bond from their places in either grain.", "lattice_constants_A": [3.576, 3.576, 3.576], "energy_J_m2": 0.801, "excess_volume_A3_per_A2": 0.23, "repeat's_area_A2": 56.1, "the_boundary's_plane_is": "a glide plane", "disturbed_atoms_per_nm2": 39.2, "net_bonds_missing_per_nm2": 14.3, "shortest_distances_A": {"bicrystal": {"Cu–Cu": 2.33}, "bulk": {"Cu–Cu": 2.53}}}, "its_electrons": {"method": "r²SCAN", "percent_reflected_at_0.15_eV_below_the_Fermi_level_at_it_and_0.15_eV_above": [18, 18, 18], "least_and_most_Bader_charge_e": {"between_the_crystals": {"Cu": [-0.06, 0.05]}, "in_the_lower_crystal": {"Cu": 0.0}}}, "structure": {"repeat_in_the_plane_A": [[4.3793, 0.0, 0.0], [1.4598, 12.8093, 0.0]], "lower_crystal": {"fills_the_heights_below_A": 2.966, "vectors_A": [[4.3793, 0.0, 0.0], [1.4598, 12.8093, 0.0], [-2.1896, -1.2477, 0.2037]], "atoms_A": [["Cu", 4.379, 10.231, 5.92]]}, "atoms_between_A": [["Cu", 1.458, 2.077, 3.067], ["Cu", 3.646, 0.828, 3.269], ["Cu", 2.914, 12.389, 3.471], ["Cu", 5.106, 11.14, 3.678], ["Cu", 2.923, 9.896, 3.888], ["Cu", 5.116, 8.65, 4.096], ["Cu", 2.922, 7.405, 4.297], ["Cu", 0.73, 6.157, 4.493], ["Cu", 2.918, 4.91, 4.696], ["Cu", 0.733, 3.66, 4.899], ["Cu", 2.925, 2.417, 5.097], ["Cu", 0.728, 1.163, 5.303], ["Cu", 4.369, 12.72, 5.499], ["Cu", 2.181, 11.47, 5.713], ["Cu", 4.387, 10.223, 5.933], ["Cu", 2.205, 8.988, 6.148], ["Cu", 4.387, 7.741, 6.338], ["Cu", 2.18, 6.49, 6.529], ["Cu", 4.37, 5.235, 6.724], ["Cu", 2.189, 3.991, 6.94], ["Cu", 4.395, 2.745, 7.151], ["Cu", 2.202, 1.512, 7.322], ["Cu", 4.36, 0.248, 7.518], ["Cu", 3.628, 11.789, 7.727], ["Cu", 1.462, 10.547, 7.994], ["Cu", 3.682, 9.312, 8.222], ["Cu", 1.474, 8.09, 8.388], ["Cu", 3.634, 6.822, 8.54], ["Cu", 1.429, 5.558, 8.749], ["Cu", 3.637, 4.296, 8.97], ["Cu", 1.488, 3.077, 9.233], ["Cu", 3.666, 1.86, 9.403], ["Cu", 1.461, 0.607, 9.474], ["Cu", 5.057, 12.124, 9.716], ["Cu", 2.936, 10.851, 10.026], ["Cu", 5.12, 9.709, 10.417], ["Cu", 2.911, 8.416, 10.472], ["Cu", 5.084, 7.168, 10.535], ["Cu", 2.911, 5.853, 10.707], ["Cu", 0.644, 4.571, 11.0], ["Cu", 0.689, 2.17, 11.504], ["Cu", 2.888, 0.904, 11.516], ["Cu", 2.171, 12.519, 11.525], ["Cu", 2.848, 3.461, 11.538], ["Cu", 3.578, 9.866, 12.549], ["Cu", 1.441, 6.115, 12.562], ["Cu", 3.618, 7.309, 12.571], ["Cu", 1.419, 8.575, 12.583], ["Cu", 1.374, 10.976, 13.087], ["Cu", 3.641, 12.257, 13.38], ["Cu", 4.354, 0.764, 13.552], ["Cu", 2.181, 2.011, 13.615], ["Cu", 4.39, 3.304, 13.67], ["Cu", 2.206, 4.447, 14.06], ["Cu", 4.327, 5.72, 14.37], ["Cu", 2.191, 7.012, 14.612], ["Cu", 4.395, 8.265, 14.683], ["Cu", 2.218, 9.482, 14.854], ["Cu", 4.367, 10.701, 15.116], ["Cu", 2.159, 11.963, 15.337], ["Cu", 2.904, 0.418, 15.546], ["Cu", 0.744, 1.685, 15.699], ["Cu", 2.952, 2.907, 15.864], ["Cu", 0.732, 4.142, 16.092], ["Cu", 2.898, 5.384, 16.36], ["Cu", 5.09, 6.653, 16.569], ["Cu", 2.931, 7.917, 16.765], ["Cu", 5.125, 9.15, 16.936], ["Cu", 2.919, 10.395, 17.146], ["Cu", 5.099, 11.64, 17.362], ["Cu", 1.45, 0.086, 17.557], ["Cu", 3.657, 1.337, 17.748], ["Cu", 1.475, 2.583, 17.939], ["Cu", 3.657, 3.819, 18.153], ["Cu", 1.451, 5.065, 18.374], ["Cu", 3.639, 6.315, 18.587], ["Cu", 1.458, 7.568, 18.784], ["Cu", 3.655, 8.821, 18.989], ["Cu", 1.463, 10.064, 19.187], ["Cu", 3.648, 11.314, 19.39], ["Cu", 1.459, 12.562, 19.594], ["Cu", 2.193, 1.001, 19.79], ["Cu", 4.386, 2.246, 19.991], ["Cu", 2.193, 3.491, 20.199], ["Cu", 4.376, 4.736, 20.409], ["Cu", 2.184, 5.984, 20.616], ["Cu", 4.376, 7.233, 20.817], ["Cu", 2.188, 8.482, 21.019]], "upper_crystal": {"fills_the_heights_above_A": 21.121, "vectors_A": [[-4.3793, 0.0, 0.0], [-1.4598, -12.8093, 0.0], [2.1896, 1.2477, 0.2037]], "atoms_A": [["Cu", 1.46, 2.578, 17.963]]}}, "run_times": ["r²SCAN relaxation between two leads, in our DFT code (156 atoms): 166 s on 32 vCPUs (AMD EPYC).", "r²SCAN transmission in our DFT code (236 atoms): 244 s on one H100.", "PBEsol transmission in our DFT code (236 atoms): 226 s on one H100.", "LAK transmission in our DFT code (236 atoms): 332 s on one H100."]}